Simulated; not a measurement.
{"formula": "Y2PtCu3Ga4", "space_group": "P-4m2", "property": "optical response and colour of a metal", "method": {"name": "r²SCAN", "program": "dft", "known_error": "In our tests on 21 metals, its reflectance near 633 nm missed the measured one by 4 percentage points in the median, but by 19 to 28 in copper, TiN and AuAl₂, and in an earlier test by 38 in VN."}, "notes": ["The spectrum is that of independent particles, without local fields or spin–orbit coupling. The free electrons' damping isn't calculated, but taken as 0.1 eV. The transitions between bands are smeared by 0.1 eV, and their lifetimes, which would smooth peaks and dips, are left out.", "A reflectance is a flat surface's at normal incidence, and the colour is that of its mirror reflection in daylight. They and ε are means over polarisations. The film is free-standing and has that mean ε, and the sunlight is AM1.5G. The sphere is far smaller than the wavelength, and a value for a range is a mean over photon energy.", "r²SCAN puts the filled d bands of Cu too high, so any transitions from them begin too low, in a true metal by some tenths of an eV.", "The lowest plasmon is taken as the first energy at which ε₁ rises through zero with an ε₂ under 2, or under 5 if that zero is sharp. The strongest peak of energy loss can lie far higher. Over 8 eV ε₁ often grazes zero, so the plasmon can be many eV wide, and another zero could have counted. Its energy hasn't been tested against measurement."], "values": {"unscreened_plasma_energy_of_free_electrons_eV": 5.29, "least_unscreened_plasma_energy_over_polarisations_eV": 4.2, "polarisation_of_plasmon_and_onset": "across c", "lowest_plasmon_eV": 14.1, "interband_onset_eV": null, "reflectance_percent": {"450 nm": 46, "550 nm": 55, "633 nm": 68, "650 nm": 69}, "permittivity_at_633_nm": {"ε1": -11, "ε2": 12}, "interband_ε2": {"0.5 eV": 76, "0.75 eV": 42, "1 eV": 32, "1.25 eV": 25, "1.5 eV": 18, "2 eV": 11, "3 eV": 8.1, "5 eV": 8.7}, "plasmonic_quality_−ε1/ε2_at_633_nm": 0.88, "colour_CIELAB": {"L*": 80, "a*": 7, "b*": 12, "C*": 14}, "sunlight_absorbed_by_an_opaque_piece_percent": 34, "daylight_through_a_10_nm_film_percent": 39, "width_of_hyperbolic_range_eV": 0.0, "absorption_of_a_small_sphere_in_water_um2_per_um3": {"400 to 700 nm": 25, "700 to 1350 nm": 4.5}, "mean_interband_ε2_from_800_to_2500_nm": 35}, "structure": {"cell": {"a": 4.098, "c": 10.199}, "sites": [["Y", "2g", 0, 0.5, 0.253], ["Pt", "1a", 0, 0, 0], ["Cu", "1b", 0.5, 0.5, 0], ["Cu", "2g", 0, 0.5, 0.6317], ["Ga", "1c", 0.5, 0.5, 0.5], ["Ga", "1d", 0, 0, 0.5], ["Ga", "2g", 0, 0.5, 0.8632]], "relaxed_in": "r²SCAN", "starting_structure": "a calculated one from the Alexandria database"}, "ground_state": {"method": "r²SCAN", "program": "dft", "energy_above_hull_meV_per_atom": 35, "magnetic_order": "none"}, "notes_on_the_results": {"notes": ["The free electrons' plasma energy is 5.29 eV (5.8 across c and 4.2 along c). The plasmon is given for light polarised across c, where the crystal conducts best. That polarisation's ε₁ first rises through zero at 3.45 eV, but with an ε₂ of 8.1 that is too damped to count as a plasmon. The lowest zero that is sharp, or has little loss, is the plasmon at 14.10 eV.", "Up to 8 eV, the mean ε₂ of the transitions between bands has a local peak of 9.7 at 4.6 eV. For light polarised across c, the ε₂ of the transitions between bands is already over 1 at 0.3 eV, the lowest energy that is looked at, so no onset is given. A clear window, in which it stays under 1 just above the plasmon, is looked for only where the plasmon lies under 5 eV.", "At 633 nm, depending on the polarisation, it reflects 67% across c and 70% along c, a contrast of 3 points.", "The absorption of a small sphere of it in water has no strong, clear peak between 0.5 and 5 eV, but rises to 61 μm² per μm³ by 5 eV. The sphere's plasmon needs ε₁ near −3.5 and a small ε₂.", "From 2.54 eV to 3.44 eV, ε₁ is negative for one polarisation and positive for another, and that is the widest of several such stretches. But to count as hyperbolic it has to be larger in size than ε₂ in both, and no such range is 0.05 eV wide. Within that stretch it comes nearest at 2.89 eV, where ε is −3.4 + 8.7i across c and 2.8 + 7.3i along c."]}, "run_times": {"this_property": ["r²SCAN single point with independent-particle optics (10 atoms, 384 k-points, 192-point k-mesh for the optics, 144 bands, k·p interpolation between the k-points): 1.7 min on 4 vCPUs (AMD EPYC)."]}}